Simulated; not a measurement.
{"formula": "Ni5As", "space_group": "Cmmm", "property": "magnetic ground state among collinear orders", "method": {"name": "r²SCAN", "program": "dft", "known_error": "On metals of V to Ni other than oxides and halides in our tests, it told rightly whether a magnet has a net moment or is an antiferromagnet in 82 of 96, made strong magnets' net moments 14% too large on average, and gave moments to 13 of 22 that have no magnetic order. Its competing phases and elements may have used any of our builds. Put on one zero, their energies agreed within 0.13 meV per atom in nine of ten, but about one magnetic run in fifty ended in another state."}, "notes": ["The moments are spins alone, and a site's is that within a sphere whose radius is about 0.4 of its atom's shortest bond.", "A label such as Ni1 counts that element's sites, in the structure's order.", "Moments that are too large can reverse the polarisation's sign, as they do in iron.", "In our tests r²SCAN made most magnetic metals' net moments too large, a few by over half. A weak moment can be several times too large, and even a large one may not be real."], "caution": "Some of these results are doubtful; see the notes after them.", "values": {"magnetic_order": "ferromagnetic", "kind_of_order_is_decided_in_this_method": true, "net_moment_μB_per_formula_unit": 2.04, "magnetisation_T": 0.36, "site_moments_μB": {"Ni1": 0.35, "Ni2": 0.44, "Ni3": 0.49}, "spin_polarisation_at_fermi_level_percent": -52, "list_of_orders": [{"order": "parallel spins", "energy_meV_per_magnetic_atom": 0}, {"order": "spins opposed in half of the Ni2–Ni2 pairs at 2.46 Å, half of the Ni3–Ni3 pairs at 2.50 Å and none at 3.48 Å (0.3 μB on Ni)", "energy_meV_per_magnetic_atom": 10.1}, {"order": "spins opposed in half of the Ni2–Ni2 pairs at 2.46 Å, half of the Ni3–Ni3 pairs at 2.50 Å and all at 3.48 Å (0.3 μB on only 4/5 of the Ni)", "energy_meV_per_magnetic_atom": 13.1}]}, "structure": {"cell": {"a": 3.552, "b": 10.494, "c": 3.536}, "sites": [["Ni", "2a", 0, 0, 0], ["Ni", "4i", 0, 0.3312, 0], ["Ni", "4j", 0, 0.1659, 0.5], ["As", "2c", 0.5, 0, 0.5]], "relaxed_in": "r²SCAN", "starting_structure": "a calculated one from the Alexandria database"}, "ground_state": {"method": "r²SCAN", "program": "dft", "energy_above_hull_meV_per_atom": 61}, "notes_on_the_results": {"notes": ["By their coarse meshes of k-points, the list's energies can be several meV off.", "The polarisation is averaged over about 0.1 eV, and is negative since it favours the minority spin.", "DFT often gives a metal weak moments that the real one lacks, so this one's may not be real.", "This is the lowest state found from 27 collinear starts. The list's distances and energies, per Ni, are from rougher runs with fewer k-points, on the structure relaxed from parallel spins. With the two compared states relaxed and with the full k-points, the best other state lies 9.1 meV per Ni higher. The list leaves out further states, from +13.8 up."]}}